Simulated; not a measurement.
{"film": "amorphous In–Ga oxide (In:Ga = 1:5)", "defect": "an oxygen vacancy", "method": "Plane-wave PAW DFT in VASP 6.6.1, with the potentials In_d, Ga_d_GW, Zn, O and H, at 450 eV, in a periodic amorphous cell of about 72 metal atoms, made self-consistent at the one k-point (¼, ¼, ¼). Each run begins with a rough one in PBEsol, which in a charged cell gives a BRMIX warning, as it starts from neutral atoms. Every run is a single point at a structure that r²SCAN relaxed in our DFT code, in a cell that a learned potential had quenched. A defect's structure is a minimum from a search about one site. It needn't be the lowest there, nor its charge the stable one. The cell has one defect for about 100 O, and a uniform background cancels any charge. Its O are matched to the perfect film's by the least movement, which also names any vacant site, and a distance from the defect is from the nearest of that site and its H. r²SCAN and LAK are meta-GGAs, and HSE06 is a screened hybrid. A hyperfine coupling, as ESR or ENDOR sees it, is between the cell's one unpaired electron and a nucleus, with the atoms at rest, scalar relativity and no spin–orbit coupling. It has an isotropic (Fermi contact) part and a dipolar one, and its principal values include both. The core's polarisation is included for O, and left out for the metals. The nuclear g-factors are 5.586 for ¹H, −0.758 for ¹⁷O, 1.231 for ¹¹⁵In, 1.344 for ⁶⁹Ga and 0.350 for ⁶⁷Zn, from PySCF's table. An atom's spin is that within its own sphere, so the atoms' spins add up to less than one, and H's small sphere holds only about 37% of a neutral H atom's. The spread is the share of the atoms over which the spin lies, by the participation ratio of their spins' sizes. The pattern's standard deviation is that in field of all the ESR lines together, resolved splittings included, from the couplings of all the cell's In, Ga and H, taken as those isotopes, over all directions, at a g of 2 and in a much greater field. It isn't one line's width, and where one nucleus gives most of it, ESR may see separate lines. In, Ga and Zn count as bonded to O within 2.65, 2.35 and 2.5 Å, and to H within 2.45, 2.2 and 2.25, and H to O within 1.3.", "film's_making": "The film is modelled by 8 cubic, periodic and stoichiometric cells of 180 atoms, with no surface and no hydrogen of their own. A learned potential cooled each from a melt, at 10 K/ps from 1,900 to 700 K, at no pressure. r²SCAN relaxed the cells to zero pressure, though a cube keeps a shear stress of about 1 GPa, and aged them: it put a vacancy (neutral, and +2) or a proton at each O, or a hydride beside each metal atom, relaxed, undid that and relaxed again, and kept any form that was over 0.04 eV lower with no O–O or metal–metal bond. A wider search can still find lower ones. A sputtered or ALD film isn't made so, and its structure may differ.", "known_errors": "Such a form is almost never the stable one, and many sites have none. Of about 2,100, 99% lay over the mean of the two neighbouring charges in HSE06, and a neutral H atom by 1.7 to 3.2 eV. In eight small radicals in r²SCAN, each element's largest principal values were on average within 3% of those of PySCF with all electrons. In another, whose spin lies in a p orbital of O, r²SCAN's isotropic part there was 50% too large, and HSE06's 4%. At a Zn with spin in its d shell, the core's term that is left out can exceed the isotropic coupling. In six defects' cells in r²SCAN, four k-points moved the largest isotropic coupling by at most 3%, though in three the gap closed, so a larger cell, which wasn't tried, might not hold the electron so. LAK's and HSE06's values are at r²SCAN's structure, and would differ at their own. No second code has repeated a film.", "lab_check": "Against the largest principal values at ten nuclei, of interstitial Zn in ZnSe, H in CaF₂, muonium in MgO and the radicals ZnH, GaO and InO, HSE06's median miss was 5%, with eight within 30%, which passes our bars of 15% and three quarters. r²SCAN's was 5%, and LAK's 6%. But the only Ga and In among them, in GaO and InO, were 46 and 68% too small in HSE06, 30 and 44% in r²SCAN, and 10 and 12% in LAK. We found no measured coupling of a vacancy, or in a film.", "series": "Hyperfine couplings: oxygen vacancies in amorphous In–Ga oxide (In:Ga = 1:5)", "cell": {"name": "cell 2, site 177", "atoms_with_no_defect": "In12 Ga60 O108", "side_Å": 12.98, "film's_density_g/cm³": 5.5}, "charge": "+1", "metals_about_the_vacant_site_in_the_perfect_film": "InGa2", "atoms_within_4_Å_of_the_defect_or_described_below,_by_their_numbers_in_this_cell,_xyz_in_Å": "the vacant site: 0.00 0.00 0.00; Ga 65: -1.86 -0.04 0.04; In 4: 0.52 1.58 1.39; Ga 27: 1.88 -1.36 0.40; O 142: -1.70 1.71 1.03; O 171: 2.06 0.08 1.76; O 130: 2.64 -0.07 -0.76; O 99: 0.68 -2.34 1.52; O 116: -2.03 -0.99 1.84; O 80: 1.57 -2.48 -1.13; O 136: -2.61 -1.68 -0.63; O 121: 1.72 2.71 0.09; O 114: -2.83 1.10 -1.13; O 89: 0.38 2.07 -2.65; O 103: -0.33 1.07 3.23; Ga 49: -0.82 -2.19 2.51; Ga 39: 1.83 2.72 -1.75; Ga 59: 0.57 0.72 -3.86; Ga 46: -1.96 1.91 2.89; Ga 40: -3.54 -0.77 2.88", "electrons": "one more than O²⁻, OH⁻, H⁻ and H₂ need", "spin's_spread": {"r²SCAN": 0.035, "LAK": 0.037, "HSE06": 0.032}, "atom_with_the_most_spin_in_its_sphere": {"r²SCAN": "Ga 65", "LAK": "Ga 65", "HSE06": "Ga 65"}, "nuclei,_which_are_any_H_and_the_atoms_with_the_most_spin_or_contact_density": [{"nucleus": "⁶⁹Ga of atom 65", "neighbours": "O at 1.89, 1.92, 2.02 and 2.04 Å; nearest metal Ga at 3.08 Å", "from_the_defect_Å": 1.86, "in_the_perfect_film": "O at 1.84, 1.90, 1.92, 2.02 and 2.05 Å; nearest metal Ga at 3.07 Å", "moved_from_there_Å": 0.03, "spin_in_s,_p_and_d": {"r²SCAN": "0.103 0.086 0.010", "LAK": "0.102 0.082 0.009", "HSE06": "0.105 0.085 0.011"}, "isotropic_coupling_MHz": {"r²SCAN": 2022, "LAK": 2012, "HSE06": 2026}, "principal_values_MHz": {"r²SCAN": [1964, 1967, 2135], "LAK": [1951, 1954, 2132], "HSE06": [1968, 1971, 2140]}}, {"nucleus": "¹⁷O of atom 142", "neighbours_(and_how_many_O_each_metal_has)": "Ga at 1.89 Å (4 O), Ga at 2.02 Å (4 O), Ga at 2.10 Å (6 O), In at 2.26 Å (5 O)", "from_the_defect_Å": 2.62, "in_the_perfect_film": "Ga at 1.86 Å (4 O), Ga at 2.02 Å (5 O), Ga at 2.03 Å (6 O), In at 2.32 Å (6 O)", "moved_from_there_Å": 0.12, "spin_in_s,_p_and_d": {"r²SCAN": "0.012 0.075 0.000", "LAK": "0.012 0.079 0.000", "HSE06": "0.013 0.075 0.000"}, "isotropic_coupling_MHz": {"r²SCAN": -109, "LAK": -109, "HSE06": -112}, "principal_values_MHz": {"r²SCAN": [-93, -94, -139], "LAK": [-94, -95, -138], "HSE06": [-96, -97, -143]}}, {"nucleus": "¹¹⁵In of atom 4", "neighbours": "O at 2.09, 2.10, 2.18, 2.26 and 2.28 Å; nearest metal Ga at 2.92 Å", "from_the_defect_Å": 2.17, "in_the_perfect_film": "O at 2.10, 2.10, 2.15, 2.24, 2.25 and 2.32 Å; nearest metal Ga at 2.92 Å", "moved_from_there_Å": 0.06, "spin_in_s,_p_and_d": {"r²SCAN": "0.026 0.020 0.006", "LAK": "0.024 0.021 0.006", "HSE06": "0.029 0.022 0.007"}, "isotropic_coupling_MHz": {"r²SCAN": 804, "LAK": 684, "HSE06": 831}, "principal_values_MHz": {"r²SCAN": [776, 779, 858], "LAK": [654, 658, 740], "HSE06": [800, 803, 889]}}, {"nucleus": "¹⁷O of atom 136", "neighbours_(and_how_many_O_each_metal_has)": "Ga at 1.85 Å (4 O), Ga at 1.92 Å (4 O), Ga at 1.95 Å (4 O)", "from_the_defect_Å": 3.16, "in_the_perfect_film": "Ga at 1.85 Å (4 O), Ga at 1.92 Å (5 O), Ga at 1.94 Å (4 O)", "moved_from_there_Å": 0.03, "spin_in_s,_p_and_d": {"r²SCAN": "0.005 0.031 0.000", "LAK": "0.005 0.035 0.000", "HSE06": "0.005 0.029 0.000"}, "isotropic_coupling_MHz": {"r²SCAN": -47.5, "LAK": -48.5, "HSE06": -45.3}, "principal_values_MHz": {"r²SCAN": [-41.1, -41.3, -60.2], "LAK": [-41.8, -42.0, -61.8], "HSE06": [-39.1, -39.4, -57.4]}}, {"nucleus": "⁶⁹Ga of atom 46", "neighbours": "O at 1.81, 1.86, 1.87 and 1.89 Å; nearest metal In at 2.92 Å", "from_the_defect_Å": 3.98, "in_the_perfect_film": "O at 1.81, 1.86, 1.86 and 1.87 Å; nearest metal In at 2.92 Å", "moved_from_there_Å": 0.05, "spin_in_s,_p_and_d": {"r²SCAN": "0.004 0.002 0.001", "LAK": "0.003 0.002 0.001", "HSE06": "0.003 0.002 0.001"}, "isotropic_coupling_MHz": {"r²SCAN": 71.1, "LAK": 63.2, "HSE06": 62.4}, "principal_values_MHz": {"r²SCAN": [68.3, 69.2, 75.7], "LAK": [60.3, 61.1, 68.1], "HSE06": [59.8, 60.7, 66.9]}}, {"nucleus": "⁶⁹Ga of atom 40", "neighbours": "O at 1.82, 1.84, 1.85 and 1.85 Å; nearest metal Ga at 3.01 Å", "from_the_defect_Å": 4.63, "in_the_perfect_film": "O at 1.82, 1.84, 1.85 and 1.85 Å; nearest metal Ga at 3.01 Å", "moved_from_there_Å": 0.04, "spin_in_s,_p_and_d": {"r²SCAN": "0.003 0.002 0.001", "LAK": "0.003 0.002 0.001", "HSE06": "0.003 0.002 0.001"}, "isotropic_coupling_MHz": {"r²SCAN": 59.0, "LAK": 53.5, "HSE06": 50.9}, "principal_values_MHz": {"r²SCAN": [57.2, 57.5, 62.3], "LAK": [51.6, 51.8, 57.2], "HSE06": [49.1, 49.4, 54.1]}}], "ESR_pattern's_standard_deviation_mT": {"whole": {"r²SCAN": 115.9, "LAK": 107.1, "HSE06": 117.9}, "without_the_nucleus_that_adds_most": {"r²SCAN": 81.3, "LAK": 70.6, "HSE06": 81.3}}, "run_times": ["r²SCAN single point with spin, and hyperfine couplings, in VASP (179 atoms): 2,294 s on 16 vCPUs (AMD EPYC).", "LAK single point with spin, and hyperfine couplings, in VASP (179 atoms): 2,934 s on 16 vCPUs (AMD EPYC).", "HSE06 single point with spin, and hyperfine couplings, in VASP (179 atoms): 5,888 s on 32 vCPUs (AMD EPYC)."]}